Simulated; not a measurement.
{"formula": "AgGa2AsSe2", "space_group": "I-4m2", "property": "point defect", "of": {"defect": "N on Se's site"}, "method": {"name": "HSE06 supercell at one k-point, with the atoms held where r²SCAN+rVV10 left them after a search in PBEsol, and corrected for its size", "program": "VASP 6.6.1, with our DFT code for the band gap and the permittivities, and pydefect 0.10.1 for the correction", "known_error": "Only two deep acceptors' levels were checked, which were 0.06 and 0.13 eV deeper than measured."}, "notes": ["Charges from +1 to −1 were calculated, in a supercell of 54 atoms whose images lie 11.9 Å apart. There, at one mean-value k-point, away from Γ, VASP relaxed nine defect structures with PBEsol, and then, with r²SCAN+rVV10, the best at each charge that the defect held. A relaxation stops, often at its first step in the second functional, once it is predicted to gain under 4 meV more in the first or 8 meV in the second, and that gain is counted. One that runs out of steps may have up to 50 meV left. The size correction (after Kumagai and Oba) uses a static permittivity of 9.8 to 11.4 by axis, from our DFT code's perturbation theory with r²SCAN. That functional gives this crystal a direct gap of only 0.40 eV, so the permittivity is a rough one, from a coarse k-mesh that avoids the points of high symmetry.", "Only the nearest neighbours are listed, so longer bonds may be left out.", "The remaining notes are on the crystal's structure and ground state.", "r²SCAN+rVV10 puts Cu's and Ag's filled d levels too high, so such a compound's gap is typically 0.6 to 1.1 eV too narrow, and can close."], "structure": {"cell": {"a": 3.963, "c": 18.236}, "sites": [["Ag", "2a", 0, 0, 0], ["Ga", "4e", 0, 0, 0.3273], ["As", "2c", 0, 0.5, 0.25], ["Se", "4f", 0, 0.5, 0.5946]], "relaxed_in": "r²SCAN+rVV10", "starting_structure": "a calculated one, made by putting other elements into a structure from the Materials Project or the Crystallography Open Database and relaxing it with the learned potential PET-OMat"}, "values": {"host_band_gap_eV": 0.92}, "ground_state": {"method": "r²SCAN+rVV10", "program": "our DFT code", "energy_above_hull_meV_per_atom": 24, "magnetic_order": "none"}, "notes_on_the_results": {"notes": ["VASP then ran HSE06 on two of the defect's structures and on the perfect cell, with the atoms held. Those are the states that were stable in r²SCAN or might become so, and the hybrid hasn't tested any other charge. The valence-band top is the perfect cell's highest level, moved by r²SCAN's step from its k-point to the true top, and the gap of 0.9 eV is HSE06's by our DFT code.", "As the Fermi level rises through the gap, the defect's charge goes from 0 to −1. (0/−1) lies 0.21 eV above the valence-band top and 0.71 eV below the conduction-band bottom. No positive state was found to be stable in the gap.", "Counting from the valence-band top, the study from r²SCAN+rVV10's energies, in the same gap, has (0/−1) at 0.31 eV.", "At a charge of −1, it has 2 Ga at 1.90 Å and 2 Ag at 2.22 to 2.29 Å, where Se had 2 Ga at 2.44 Å and 2 Ag at 2.63 Å, and lies 0.3 Å off the site. At a charge of 0, with one unpaired electron and 40% of the atoms' spin on one N, it has 2 Ga at 1.94 Å and 2 Ag at 2.21 to 2.26 Å, where Se had 2 Ga at 2.44 Å and 2 Ag at 2.63 Å, and lies 0.4 Å off the site, and 2 Ag atoms have moved 0.6 to 0.8 Å towards the defect's site."]}, "run_times": {"this_property": ["Our DFT code, r²SCAN single point, 2 runs (6 atoms): 11 s (256 k-points) and 16 s (64 k-points) on 4 vCPUs.", "Our DFT code, r²SCAN single point with band energies, 4 runs (6 atoms): from 9 s (243 k-points, bands at 3 k-points) to 15 s (243 k-points, bands at 87 k-points) on 4 vCPUs, summing to 43 s.", "Our DFT code, HSE06 single point, 2 runs (6 atoms, 147 k-points): 32 to 40 s each on 16 vCPUs (AMD EPYC).", "Our DFT code, r²SCAN DFPT permittivity and Born charges with their ground state (6 atoms, 64 k-points): 4.3 min on 4 vCPUs (AMD EPYC).", "Our DFT code, r²SCAN DFPT Γ-point phonons with their ground state (6 atoms, 64 k-points): 12 min on 4 vCPUs (AMD EPYC).", "pydefect, finite-size charge corrections, 14 runs: 2 to 4 s each on 4 vCPUs (AMD EPYC), summing to 41 s.", "Its runs, timed or not, include those on the perfect crystal, and the semilocal search for the defect's structures."]}}